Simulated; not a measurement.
{"formula": "MgIrF6", "space_group": "P312", "property": "phonon spectrum", "method": {"name": "harmonic phonons by finite displacements in r²SCAN", "program": "The DFT code for the forces and phonopy 4.13 for the dynamical matrices, with our own scripts for the force constants, their interpolation and the sums", "known_error": "In our tests of r²SCAN on magnetic insulators, mostly with a U, the highest optical frequency at Γ, without any longitudinal shift, was typically 1% from the measured one and at worst 35% (17 crystals), and the entropy, which lacks the spins' part, up to 22% too low (4). Those tests had phonopy's usual interpolation, and not this one, which hasn't been tested against measurement. It's least sure for the softest sound waves, which it can make too stiff or too soft, and so for the displacements, above all in layers, chains or molecules."}, "notes": ["The force constants are from frozen waves at 4 distinct wavevectors, on a superlattice that is at least 9 Å across.", "The LO–TO splitting is from Born charges and ε∞ found by perturbation theory with PBEsol+U, on the crystal as relaxed in PBEsol+U, with a U of 2.5 eV on Ir, so the longitudinal modes and the highest frequency are less sure than the rest.", "The optical frequencies at Γ are without the shift of the longitudinal modes.", "On a superlattice under 10 Å across the displacements may be off by 5% or more, since it has few of the long waves on which they rest.", "The sums over the modes are given whether or not the crystal survives to each temperature, and leave out anharmonicity, thermal expansion and the spins' part.", "An instability between the calculated wavevectors could be missed, as could a weak one to a uniform strain.", "The Debye temperature is that of a Debye spectrum with the same mean frequency, and can lie far from the usual one, which rests on the sound waves.", "The values leave out spin–orbit coupling.", "The remaining notes are on the crystal's structure and ground state.", "The magnetic orders were compared without spin–orbit coupling, which is strong on Ir, and can change which is lowest.", "r²SCAN can choose the wrong magnetic order, or give one to a crystal that really has none."], "caution": "The crystal's structure or ground state is in some doubt; see the notes after the results.", "values": {"has_imaginary_modes": false, "highest_frequency_cm-1": 651, "optical_frequencies_at_gamma_cm-1": [135, 135, 176, 176, 185, 238, 246, 246, 271, 282, 282, 337, 351, 351, 374, 390, 390, 542, 542, 560, 636], "highest_longitudinal_frequency_at_gamma_cm-1": 651, "frequencies_at_zone_boundary_cm-1": {"M": [66, 77, 108, 117, 146, 168, 202, 207, 218, 227, 248, 261, 287, 294, 303, 326, 369, 370, 381, 457, 545, 567, 625, 640], "A": [72, 72, 115, 132, 132, 178, 178, 198, 231, 231, 262, 283, 296, 304, 304, 367, 367, 391, 391, 422, 555, 555, 643, 648], "L": [89, 90, 100, 135, 150, 169, 176, 202, 202, 228, 247, 264, 292, 313, 323, 360, 378, 386, 434, 495, 548, 563, 588, 628]}, "dispersion_cm-1": {"(ζ, 0, 0)": {"ζ = 0": [0, 0, 0, 135, 136, 176, 176, 185, 238, 246, 258, 271, 282, 282, 337, 351, 374, 378, 390, 397, 542, 560, 636, 636], "ζ = 1/8*": [18, 29, 40, 138, 139, 177, 179, 182, 237, 249, 257, 265, 282, 286, 331, 350, 370, 376, 390, 408, 544, 558, 634, 638], "ζ = 1/4*": [38, 54, 75, 135, 144, 174, 186, 189, 233, 247, 250, 262, 285, 290, 319, 345, 364, 373, 388, 430, 546, 558, 630, 639], "ζ = 3/8*": [57, 71, 100, 123, 146, 170, 195, 203, 223, 234, 249, 261, 287, 293, 308, 332, 366, 371, 384, 449, 546, 563, 626, 640], "ζ = 1/2": [66, 77, 108, 117, 146, 168, 202, 207, 218, 227, 248, 261, 287, 294, 303, 326, 369, 370, 381, 457, 545, 567, 625, 640]}, "(ζ, ζ, 0)": {"ζ = 0": [0, 0, 0, 135, 136, 176, 176, 185, 238, 246, 258, 271, 282, 282, 337, 351, 374, 378, 390, 397, 542, 560, 636, 636], "ζ = 1/6*": [47, 60, 83, 134, 140, 175, 188, 194, 234, 241, 251, 262, 281, 293, 314, 345, 363, 377, 398, 417, 551, 558, 629, 639], "ζ = 1/4*": [71, 79, 98, 125, 135, 173, 195, 210, 229, 236, 251, 259, 275, 292, 299, 349, 369, 375, 391, 417, 554, 573, 622, 639], "ζ = 1/3*": [82, 90, 92, 126, 130, 175, 187, 229, 231, 233, 253, 257, 269, 290, 292, 356, 373, 379, 383, 409, 555, 585, 615, 640], "ζ = 1/2": [66, 77, 108, 117, 146, 168, 202, 207, 218, 227, 248, 261, 287, 294, 303, 326, 369, 370, 381, 457, 545, 567, 625, 640]}, "(0, 0, ζ)": {"ζ = 0": [0, 0, 0, 135, 135, 176, 176, 193, 246, 246, 248, 271, 282, 282, 337, 351, 351, 390, 390, 415, 542, 542, 636, 651], "ζ = 1/8*": [24, 28, 41, 125, 141, 163, 196, 202, 241, 246, 248, 264, 273, 297, 332, 353, 355, 387, 392, 416, 541, 547, 637, 651], "ζ = 1/4*": [44, 56, 77, 114, 144, 165, 201, 217, 235, 236, 246, 268, 277, 307, 321, 359, 361, 386, 393, 419, 544, 553, 640, 650], "ζ = 3/8*": [59, 76, 104, 113, 144, 170, 197, 200, 231, 232, 255, 281, 288, 305, 310, 365, 365, 388, 392, 421, 550, 556, 642, 649], "ζ = 1/2": [72, 72, 115, 132, 132, 178, 178, 198, 231, 231, 262, 283, 296, 304, 304, 367, 367, 391, 391, 422, 555, 555, 643, 648]}}, "density_of_states": {"bin_width_cm-1": 40, "percent_of_modes": [1, 5, 7, 9, 10, 10, 10, 10, 3, 12, 5, 2, 0, 5, 4, 7, 0]}, "mean_frequency_cm-1": 303, "mean_frequency_by_element_cm-1": {"Mg": 316, "Ir": 195, "F": 319}, "debye_temperature_of_the_mean_frequency_K": 581, "widest_gap_cm-1": 35, "branch_groups": [{"branches": 20, "range_cm-1": [0, 506], "kinetic_energy_percent": {"F": 73, "Mg": 15, "Ir": 13}}, {"branches": 4, "range_cm-1": [541, 651], "kinetic_energy_percent": {"F": 87, "Ir": 12}}], "zero_point_energy_meV_per_atom": 56.4, "vibrational_free_energy_meV_per_atom": {"50 K": 56, "100 K": 54, "200 K": 44, "298 K": 25, "600 K": -72, "1000 K": -257}, "vibrational_entropy_J_per_K_mol_atoms": {"50 K": 1.6, "100 K": 5.7, "200 K": 14.8, "298 K": 22.3, "600 K": 37.9, "1000 K": 50.2}, "isochoric_heat_capacity_J_per_K_mol_atoms": {"50 K": 3.4, "100 K": 9.2, "200 K": 16.9, "298 K": 20.4, "600 K": 23.6, "1000 K": 24.4}, "isochoric_specific_heat_at_298_K_J_per_g_K": 0.494, "mean_on_site_force_constant_N_per_m": {"Mg": 157, "Ir": 806, "F": 143}, "rms_displacement_along_one_axis_at_298_K_Å": {"Mg": 0.087, "Ir": 0.075, "F": 0.108}, "rms_displacement_along_one_axis_at_0_K_Å": {"Mg": 0.052, "Ir": 0.029, "F": 0.062}, "rms_displacement_by_axis_at_298_K_Å": {"Mg": {"c": 0.082, "perpendicular to c": 0.09}, "Ir": {"c": 0.072, "perpendicular to c": 0.076}, "F": {"c": 0.11, "perpendicular to c": 0.106}}}, "structure": {"cell": {"a": 4.845, "c": 4.651}, "sites": [["Mg", "1a", 0, 0, 0], ["Ir", "1d", "1/3", "2/3", 0.5], ["F", "6l", 0.0136, 0.3413, 0.2513]], "relaxed_in": "r²SCAN", "starting_structure": "a calculated one from the Alexandria database"}, "ground_state": {"method": "r²SCAN", "program": "dft", "energy_above_hull_meV_per_atom": 15, "magnetic_order": "antiferromagnetic"}, "notes_on_the_results": {"notes": ["For the interpolation, each force constant, apart from the dipoles' part, which is summed by Ewald's method, is shared among its pair's periodic images, with weights that fall as the seventh power of their distance, and the shares are then adjusted to meet Born and Huang's conditions of rotational invariance and zero stress. That leaves the modes at the superlattice's own wavevectors as they were calculated.", "The zone's boundary is listed only where a wave doubles the cell. The softest mode there has 60% of its kinetic energy on Ir and 32% on F, and moves the atoms mostly perpendicular to c. F moves furthest.", "The forces are those of its calculated antiferromagnetic order at 0 K.", "The dispersion's lines are in the reciprocal axes of the conventional cell, and run from Γ up to the wave that doubles the primitive cell. A point with * is interpolated, which is least sure for the lowest branches, and can make a real mode imaginary, or an imaginary one real. At ζ = 0 the longitudinal modes have their shift for that direction. On a superlattice under 10 Å across, a low mode with * can be off by half or more, as one was in our test of HfVGe.", "The remaining notes are on the crystal's structure and ground state.", "The crystal lies 15 meV per atom above another structure of this formula, one built by analogy with a form of MgRhF₆, in space group R-3.", "Without a U, the gap in r²SCAN of a compound with moments on an open d shell can be several times too narrow."]}, "run_times": {"this_property": ["r²SCAN single point, 40 runs (spin-polarised): from 18 s (16 atoms, 324 k-points) to 1.8 min (32 atoms, 162 k-points) on 16 vCPUs, summing to 41 min.", "PBEsol+U single point, 5 runs (16 atoms, spin-polarised): from 9 s (32 k-points, light settings) to 28 s (256 k-points) on 4 vCPUs (Intel Xeon), summing to 69 s.", "PBEsol+U search for the lowest filling of the orbitals, 2 runs (16 atoms, 18 k-points, spin-polarised, light settings): 6 to 34 s each on 4 vCPUs (Intel Xeon).", "PBEsol+U relaxation (16 atoms, 75 k-points, spin-polarised, 5 steps): 23 s on 4 vCPUs (Intel Xeon).", "PBEsol+U single point with band energies, 2 runs (16 atoms, 256 k-points, spin-polarised): 10 s (bands at 24 k-points) and 14 s (bands at 54 k-points) on 16 vCPUs (Intel Xeon).", "PBEsol+U DFPT permittivity and Born charges with their ground state (16 atoms, 150 k-points, further k-points of its own for the field's response, spin-polarised): 26 s on 16 vCPUs (Intel Xeon).", "phonopy, phonon spectrum and thermal properties from given force constants (8 atoms): 2 s on 4 vCPUs (AMD EPYC).", "phonopy, phonon spectrum and thermal properties from given force constants (8 atoms): 13 s on 1 vCPU (Intel Xeon).", "phonopy, phonon density of states from given force constants (8 atoms): 6 s on 1 vCPU (Intel Xeon).", "phonopy, phonon dispersion from given force constants (8 atoms): 1 s on 1 vCPU (Intel Xeon).", "Together these used 11 vCPU-hours."]}}